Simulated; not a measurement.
{"formula": "BN", "space_group": "P6_3/mmc", "property": "point defect", "of": {"defect": "Be on B's site"}, "method": {"name": "r²SCAN+rVV10 supercell at one k-point, searched from several starting structures in PBEsol, corrected for its size, and set against HSE06's band edges", "program": "VASP 6.6.1, with our DFT code for the band edges and the permittivity, and pydefect 0.10.1 for the correction", "known_error": "Twenty-four acceptors' levels were 0.26 eV from measured ones on average, and mostly too deep; formation energies were 0.5 eV off for Schottky and Frenkel pairs, nearly all in halides, and a like calculation of neutral oxygen vacancies was 0.8 eV off."}, "notes": ["Charges from +3 to −1 were calculated, in a supercell of 80 atoms whose images lie 9.6 Å apart. There, at one mean-value k-point, away from Γ, VASP relaxed 13 defect structures with PBEsol, and then, with r²SCAN+rVV10, the best at each charge that the defect held. A relaxation stops, often at its first step in the second functional, once it is predicted to gain under 4 meV more in the first or 8 meV in the second, and that gain is counted. One that runs out of steps may have up to 50 meV left. The size correction (after Kumagai and Oba) uses a static permittivity of 2.6 to 6.0 by axis.", "Only the nearest neighbours are listed, so longer bonds may be left out.", "The remaining notes are on the crystal's structure and ground state.", "The gap in r²SCAN+rVV10 is typically 20 to 30% too narrow, by our tests."], "caution": "Some of these results are doubtful; see the notes after them.", "structure": {"cell": {"a": 2.499, "c": 7.006}, "sites": [["B", "2c", "1/3", "2/3", 0.25], ["N", "2b", 0, 0, 0.25]], "relaxed_in": "r²SCAN+rVV10", "starting_structure": "a calculated one from the Materials Project"}, "values": {"stable_charges": null, "transition_levels": null, "formation_energy_with_fermi_level_at_valence_band_top_eV": null, "formation_energy_with_fermi_level_in_mid_gap_eV": null}, "ground_state": {"method": "r²SCAN+rVV10", "program": "our DFT code", "energy_above_hull_meV_per_atom": 14, "magnetic_order": "none"}, "notes_on_the_results": {"notes": ["The band edges are HSE06's, by our DFT code, 4.8 eV apart. Aligned by the mean electrostatic potential, HSE06's valence-band top lies 0.51 eV below r²SCAN+rVV10's, and its conduction-band bottom 0.26 eV above r²SCAN+rVV10's, whose gap is 3.99 eV with the supercell's settings. Unless it is said below, a deep level stays put while those edges move, so its depth changes by that edge's shift.", "The defect's levels aren't settled, since at a charge of +3 the whole cell rearranged. Started from the same rearrangement, the perfect supercell falls by 0.62 eV in PBEsol, so at the search's rough settings the crystal itself isn't stable.", "The study goes on without counting those runs of the defect, so none of the numbers below is settled. That leaves no calculated state at a charge of +3, though one there may be stable. It may lie far lower, so any formation energy below may be far too high, and any charge beyond those that were calculated is a guess. As the Fermi level rises through the gap, the defect's charge goes from 0 to −1. (0/−1) lies 0.86 eV above the valence-band top and 3.90 eV below the conduction-band bottom: its hole traps itself on a single N (one with 2 B and 1 Be neighbours), though it is at the point of spreading. That comes from the closed shell's own orbital, counted from the band edge, which avoids the self-interaction that spreads such a carrier. This level moves with that edge, so HSE06's shift is no part of its depth. In our tests a carrier that spreads this far over its neighbours came out 0.2 to 0.3 eV too deep in a cell of the usual size.", "At a charge of −1, it has 3 N at 1.54 Å, where B had 3 N at 1.44 Å. At a charge of 0 the defect has the trapped hole. 45% of its orbital is on one N. The N's 2 bonds to B, of 1.40 Å, lengthen by 0.07 Å, and its bond to Be, of 1.54 Å, lengthens by 0.06 Å.", "Formation energy, not settled: 1.53 eV with the Fermi level in mid-gap (3.05 eV at the valence-band top and −0.85 eV at the conduction-band bottom), under the conditions of growth that favour the defect most, with chemical potentials, counted from the elements at 0 K, of −1.41 eV for Be and −1.76 eV for B, in equilibrium with N₂ gas at 1000 K and 1 bar and solid Be₃N₂ from the Materials Project. Where the energy is below zero, the defect would form until it had moved the Fermi level.", "At a charge of 0 the defect can capture an electron from the conduction-band bottom, which frees 3.90 eV. Its luminescence isn't settled, since its levels aren't, so these numbers are only for information. The atoms then move, by 0.5 amu^½ Å in mass-weighted distance, and give 0.61 eV to phonons, so the emission peaks at 3.29 eV. Of that relaxation, 0.13 eV is the correction for the cell's size, mostly for the ions' polarisation beyond it. The motion and its forces are only those within the cell. By the forces that set off that motion, the phonons' mean energy is 150 meV, and so the Huang–Rhys factor is 4.1. That makes the band 0.71 eV wide at half its height in the cold, and 0.72 eV at 300 K. The two states' parabolas cross 4.4 eV up, which is the classical barrier to capture without light. Any error in HSE06's gap passes into these energies.", "At a charge of +3 at least one starting structure didn't settle, or rearranged the whole cell, and is left out.", "The remaining notes are on the crystal's structure and ground state.", "The crystal lies 14 meV per atom above another structure of this formula, a measured one (COD 9008997) in space group P6_3/mmc too but with its atoms arranged differently."]}, "run_times": {"this_property": ["Our DFT code, r²SCAN single point, 2 runs (4 atoms): 4 s (324 k-points) and 4 s (1,350 k-points) on 4 vCPUs (AMD EPYC).", "Our DFT code, r²SCAN single point with band energies, 4 runs (4 atoms): from 4 s (324 k-points, bands at 154 k-points) to 4 s (576 k-points, bands at 4 k-points) on 4 vCPUs (AMD EPYC), summing to 16 s.", "Our DFT code, HSE06 single point with band energies (4 atoms, 192 k-points, bands at 3 k-points): 6 s on 16 vCPUs (AMD EPYC).", "Our DFT code, r²SCAN DFPT Γ-point phonons, permittivity and Born charges with their ground state (4 atoms, 324 k-points, 324-point k-mesh for the density and further k-points of its own for the field's response): 9 s on 4 vCPUs (AMD EPYC).", "pydefect, finite-size charge corrections, 15 runs: 2 to 3 s each on 4 vCPUs (AMD EPYC), summing to 31 s.", "Its runs, timed or not, include those on the perfect crystal, and any on an element, but not those behind its hull of competing phases."]}}